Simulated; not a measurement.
{"formula": "CaCrO4", "space_group": "I4_1/a", "property": "refractive index and optical absorption", "method": {"name": "r²SCAN by independent particles, moved to HSE06's gap, without excitons, local fields, phonons or spin–orbit coupling", "program": "dft", "known_error": "In our tests on 54 crystals with direct gaps over 1.2 eV, it missed the refractive index measured below the gap by 3% on average, while Abbe numbers were about a quarter too high, and absorption near the edge was often only half the measured."}, "notes": ["The chromate ion also absorbs light below this gap, by an excitation within the ion, so the gap is no edge of absorption. The onsets and the Abbe number are then too high, and the index too low.", "The onsets share the error of HSE06's gap. We have no test on chromates, and in our tests on 35 oxides of other early transition metals with wide gaps, HSE06 lay 1.0 eV above the measured edge of absorption on average.", "The remaining notes are on the crystal's structure and ground state.", "The gap in r²SCAN is typically 20 to 30% too narrow, by our tests."], "values": {"refractive_index_at_long_wavelengths": 2.17, "electronic_permittivity": 4.69, "refractive_index_at_589_nm": 2.26, "refractive_index_at_589_nm_by_polarisation": {"across c": 2.29, "along c": 2.22}, "birefringence_at_long_wavelengths": 0.064, "birefringence_at_589_nm": 0.066, "abbe_number": 15, "onset_of_direct_absorption_at_1_per_μm_eV": 3.82, "onset_above_band_gap_eV": 0.24, "onset_of_direct_absorption_at_10_per_μm_eV": 4.02, "direct_absorption_at_589_nm_per_μm": 0, "efficiency_of_an_ideal_solar_cell_0.5_μm_thick_by_direct_absorption_percent": 0.3}, "structure": {"origin_choice": 2, "cell": {"a": 5.034, "c": 11.662}, "sites": [["Ca", "4a", 0, 0.25, 0.125], ["Cr", "4b", 0, 0.25, 0.625], ["O", "16f", 0.1232, 0.0064, 0.7025]], "relaxed_in": "r²SCAN", "starting_structure": "a calculated one from the Open Quantum Materials Database"}, "ground_state": {"method": "r²SCAN", "program": "dft", "energy_above_hull_meV_per_atom": 27, "magnetic_order": "none"}, "notes_on_the_results": {"notes": ["Every transition is moved up by 1.14 eV, which makes the least direct gap 3.65 eV, as in HSE06. The band gap in HSE06 is 3.58 eV, and without phonons nothing is absorbed between the two.", "The transition across r²SCAN's least direct gap, at Γ, is forbidden or nearly so: its Kane energy 2|p|²/m is under 0.01 eV. The first transition at that point whose mean Kane energy is 1 eV or more lies 0.88 eV higher.", "Some polarisation reaches 1 per μm at 3.80 eV, and at 3.94 eV all of them do, a spread of 0.14 eV. By axis, it is first reached at 3.94 eV across c and 3.80 eV along c.", "Up to 11 eV, the mean ε₂, smoothed by 0.1 eV, has peaks of 7.9 at 4.5 eV, 5.1 at 6.4 eV, 7.9 at 7.9 eV and 2.9 at 10.7 eV.", "The remaining notes are on the crystal's structure and ground state.", "The crystal lies 27 meV per atom above another structure of this formula, a measured one (COD 1010939) in space group I4_1/amd."]}, "run_times": {"this_property": ["HSE06 single point with band energies (12 atoms, 75 k-points, bands at 5 k-points): 13 s on 16 vCPUs (AMD EPYC).", "r²SCAN single point with independent-particle optics (12 atoms, 128 k-points, 102 bands, k·p interpolation between the k-points): 52 s on 4 vCPUs (AMD EPYC).", "r²SCAN single point with independent-particle optics (12 atoms, 128 k-points, 1 k-point for the optics, 39 empty bands): 13 s on 4 vCPUs (AMD EPYC).", "Together these used 7.8 vCPU-minutes."]}}